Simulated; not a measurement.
{"formula": "Zr2Ti2GaC3", "space_group": "P6_3/mmc", "property": "relaxed structure and formation energy", "method": {"name": "r²SCAN", "program": "dft", "known_error": "On alloys and other crystals with few anions or none in our tests, it missed measured formation enthalpies by 0.05 eV per atom and volumes by 1.5% on average. Its competing phases and elements may have used any of our builds. Put on one zero, their energies agreed within 0.13 meV per atom in nine of ten, but about one magnetic run in fifty ended in another state."}, "notes": ["A learned potential took the relaxation's first steps, and DFT finished it. No distortion of lower symmetry was looked for, except any that an order of spins or orbitals brings, so the crystal may be unstable against one.", "The hull is built from a list of measured and predicted phases of these elements, in the same method. Most of those were relaxed by a learned potential and then loosely by DFT, which in a few left the potential's cell as it was.", "In our tests the cohesive energies of 22 transition metals missed by 0.4 eV per atom on average, and a compound carries its elements' errors in proportion.", "The states at the Fermi level are averaged over about 0.1 eV.", "A label such as C1 counts that element's sites, in the structure's order.", "Our list of phases has no other structure of this formula, so none was compared."], "values": {"formation_energy_eV_per_atom": -0.901, "energy_above_hull_meV_per_atom": 42, "cohesive_energy_eV_per_atom": 6.7, "band_gap_eV": 0.0, "states_at_fermi_level_per_eV_per_atom": 0.2, "unenhanced_sommerfeld_coefficient_mJ_per_K2_per_mol_of_atoms": 0.46, "density_g_per_cm3": 5.88, "volume_Å3_per_atom": 13.55, "magnetic_order": "none", "dimensions_of_bonding": 3, "is_polar": false, "nearest_neighbours_Å": {"Ti–C": 2.12, "Zr–C": 2.29, "Ti–Ga": 2.84}, "neighbours": {"Zr": "6 C (3 at 2.29 and 3 at 2.40 Å), 3 Ti at 3.14 Å and 9 Zr (6 at 3.23 and 3 at 3.26 Å) [ZrC₆ octahedron, angles 85 to 93°]", "Ti": "3 C at 2.12 Å, 3 Ga at 2.84 Å, 3 Zr at 3.14 Å and 6 Ti at 3.23 Å", "Ga": "6 Ti at 2.84 Å and 6 Ga at 3.23 Å", "C1": "6 Zr at 2.29 Å", "C2": "3 Ti at 2.12 Å and 3 Zr at 2.40 Å"}, "lowest_mixture_of_other_formulas": [{"formula": "Ti3GaC2", "space_group": "P6_3/mmc", "share_of_atoms": 0.5, "formation_energy_eV_per_atom": -0.925, "structure_is_by_analogy": true}, {"formula": "Zr4GaC3", "space_group": "P6_3/mmc", "share_of_atoms": 0.333, "formation_energy_eV_per_atom": -0.941, "structure_is_from": "OQMD"}, {"formula": "ZrC", "space_group": "Fm-3m", "share_of_atoms": 0.167, "formation_energy_eV_per_atom": -1.003, "structure_is_from": "the Materials Project"}], "energy_above_that_mixture_meV_per_atom": 42}, "structure": {"cell": {"a": 3.23, "c": 23.997}, "sites": [["Zr", "4f", "1/3", "2/3", 0.0557], ["Ti", "4e", 0, 0, 0.1609], ["Ga", "2c", "1/3", "2/3", 0.25], ["C", "2a", 0, 0, 0], ["C", "4f", "1/3", "2/3", 0.6186]], "relaxed_in": "r²SCAN", "before_relaxation": {"source": "a calculated one, made by putting other elements into a structure from the Materials Project or the Crystallography Open Database and relaxing it with the learned potential PET-OMat", "space_group": "P6_3/mmc", "cell": {"a": 3.23, "c": 24.207}, "sites": [["Zr", "4f", "1/3", "2/3", 0.0553], ["Ti", "4e", 0, 0, 0.1596], ["Ga", "2c", "1/3", "2/3", 0.25], ["C", "2a", 0, 0, 0], ["C", "4f", "1/3", "2/3", 0.6175]]}}, "notes_on_the_results": {"notes": ["Through its 6 C, Zr shares edges with 9 Zr and 3 Ti, and corners with 3 Zr (Zr–C–Zr 180°) and 3 Ti. Through its 3 C, Ti shares edges with 3 Zr, and corners with 3 Zr and 6 Ti (Ti–C–Ti 99°). That count leaves out Ga.", "The formation energy is relative to ω-Zr (lower in r²SCAN than its usual form), ω-Ti (lower in r²SCAN than its usual form), α-Ga and graphite.", "No lower state came from starting with parallel spins."]}, "run_times": {"relaxation_and_ground_state": ["The learned potential PET-MAD, first guess at the structure, which DFT may not use (16 atoms): 14 s on 4 vCPUs (Intel Xeon).", "r²SCAN single point, 5 runs (16 atoms): from 8 s (49 k-points, spin-polarised) to 41 s (675 k-points) on 4 vCPUs, summing to 94 s.", "r²SCAN relaxation (16 atoms, 288 k-points, 5 steps): 24 s on 4 vCPUs (Intel Xeon).", "r²SCAN single point with band energies (16 atoms, 288 k-points, bands at 106 k-points): 23 s on 4 vCPUs (Intel Xeon 6975P-C).", "Together these used 10 vCPU-minutes."]}}